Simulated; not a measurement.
{"formula": "Mg3Bi2", "space_group": "P-3m1", "property": "the elastic constants, and the bulk, shear and Young's moduli", "method": {"name": "small strains, starting from the crystal as relaxed in MS2", "program": "VASP 6.6.1", "run_in": "MS2", "as_run": ["VASP strained the relaxed crystal, in MS2."], "in_general": "The cell is strained slightly along each independent direction, its atoms are relaxed, and the elastic constants are read from the stresses, in the ground state's own method and magnetic order. The moduli are Hill's means for a dense polycrystal at 0 K. They say how a perfect crystal gives at first, and nothing of when it yields or breaks. Our DFT code, VASP or ABINIT gives the forces and stresses, and our own scripts fit the constants to them. Outside our DFT code they also relax the atoms, and they correct VASP's stress for its cutoff."}, "notes": ["VASP strained the relaxed crystal, in MS2."], "structure": {"cell": {"a": 4.662, "c": 7.323}, "sites": [["Mg", "1a", 0, 0, 0], ["Mg", "2d", "1/3", "2/3", 0.3716], ["Bi", "2d", "1/3", "2/3", 0.7824]], "relaxed_in": "MS2", "starting_structure": "a calculated one from the Materials Project"}, "values": {"bulk_modulus_in_GPa": 41, "shear_modulus_in_GPa": 16, "Young's_modulus_in_GPa": 43}, "notes_on_the_results": {"notes": ["Elastic constants in GPa (atoms relaxed under strains of about 2%, x along a and y in the plane of a and b): C₁₁ = 64.4, C₁₂ = 35.5, C₁₃ = 23.6, C₃₃ = 71.9, C₄₄ = 15.5, C₁₄ = −3.4.", "A polycrystal, by Hill's mean: bulk modulus 40.7 GPa, shear modulus 16.2 GPa, Young's modulus 43.0 GPa, Poisson's ratio 0.32."]}, "run_times": {"this_calculation": ["The learned potential PET-OMat, finite-difference Hessian to precondition DFT's relaxation, 4 runs (5 atoms): 7 to 9 s each on 4 vCPUs (Intel Xeon), summing to 32 s.", "VASP, MS2 relaxation in a fixed cell for the elastic constants, 4 runs (5 atoms, 2,250 k-points, 3 steps): 7.3 to 10 min each on 32 vCPUs, summing to 34 min.", "Together these used 18 vCPU-hours."]}}